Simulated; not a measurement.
{"property": "formation energy and charge levels of a defect in a 2D semiconductor or insulator", "host": "monolayer WS₂ (2H)", "formula": "WS2", "defect": "Tl on a site of W", "symbol": "Tl_W", "series": ["Atoms on a site of W, in monolayer WS₂, with what is put in changing", "Monolayers with Tl on the site of a cation, with the host changing"], "method": "Plane-wave PAW DFT in our DFT code, on a free-standing monolayer that repeats only in its plane, with no symmetry and no vibrations. r²SCAN+rVV10 made 68 rough relaxations in a cell of 48 sites at one k-point, from different sites, remade bonds, random moves and net spins, and from the lowest neutral shapes among 120 relaxations in a learned potential. The search had no starts from the learned potential PET-MAD. In 3,051 other cases its starts gave a neutral form over 0.1 eV (4% of a typical gap) below the other first starts' in 1.0%, and such a form of another defect in 2.4%. That test covered only neutral states. r²SCAN+rVV10 relaxed the lowest few at each charge in the main cell of 108 sites at Γ, and HSE06, which has no dispersion here, relaxed the lowest few of those, and each charge's shape at the next. r²SCAN+rVV10 also tried HSE06's lowest. rev-vdW-DF2 relaxed only r²SCAN+rVV10's lowest, or failing that HSE06's. Each of these three functionals has its own lattice, which is held. Forces were brought under 0.025 eV/Å. The charges from −2 to +2 were tried. The screened hybrid is a single point on HSE06's structure. It is r²SCAN with a share of exact exchange that follows the sheet's calculated screening, from 7% at short range to 100% at long range. Spin–orbit coupling is only in the values that name it, which are single points with any moment along the normal. Each listed charge's lowest state in the main cell was tested by our DFT code's search for lower electronic states. A charged cell is corrected to a lone defect by our own form of the dielectric-slab correction (after Komsa and others, Phys. Rev. X 4, 031044), with r²SCAN+rVV10's static polarisabilities and the far atoms' potentials.", "lab_check_and_known_error": "This kind missed its lab check for levels, sites and ionisation energies, and passed it for the type of doping. The levels were measured by tunnelling in Mo and W dichalcogenides on substrates, while these sheets are free, and are themselves uncertain by 0.1 to 0.35 eV. With spin–orbit shifts added, HSE06's one-electron levels missed 21 measured depths by 0.30 eV on average (14% of the gap, against a mark of 10%), mostly by being shallower, and ordered 87% of clearly different pairs rightly. Its charge transition levels missed 12 by 0.29 eV (15%), the screened hybrid's by 0.27 (14%), and both ordered only 55% rightly. HSE06 had the measured type of doping in 24 of 26 cases, and the site, shape or spin in 10 of 14, some of them measured on thicker crystals, and two hosts' ionisation energies missed by 3% on average. Before doubtful measurements were set aside those were 25 of 29, 10 of 15 and, for three hosts, 6%. No formation energy was checked against a measurement. In r²SCAN+rVV10, and mostly in Mo and W dichalcogenides, a cell about twice as large moved formation energies and levels by 0.02 eV on average (under 1% of the mean energy or gap), though a shallow carrier's can move by 0.2. In that functional VASP repeated 49 formation energies to 0.02 eV on average (0.7% of their mean size), and 99 levels to under 0.01 eV (0.3% of the gap). In 59 cases from across this kind, a search with three times the starts found an HSE06 state that was over 0.1 eV lower (4% of a typical gap) at 10 of 195 charges, by up to 0.85 eV, though at none in a Mo or W dichalcogenide.", "definitions": "A defect counts as named while its guests stay near their sites and no other atom leaves its own by most of a bond. Other defects of the same atoms, such as swaps, weren't searched in full. Charge transition levels are thermodynamic, between the lowest shapes and spins found at each charge, and include the weakly screened energy of charging a sheet in vacuum. Of the band gaps, only the screened hybrid's and G₀W₀'s have that energy too, so a level just beyond another method's edge (a negative depth) can be inside a free sheet's gap. The screened hybrid's depths can be a few tenths of an eV too large, as its gap is mostly wider than G₀W₀'s and lacks spin–orbit coupling. A substrate or a dielectric would narrow the gap, and make donors and acceptors shallower. A carrier spreads over the cell if its mean weight on the outer half of the atoms is over 60% of that on all. A charge that is only such a carrier isn't counted, and a method that doesn't hold a charge has no value for its levels. A defect that is positive at mid-gap acts as a donor, and one that is negative as an acceptor, while a neutral one may still be a deep trap. There two charges are given where a level lies within 0.1 eV, and a neutral defect's spread carrier counts as given up. The screening length is 2π times the in-plane polarisability. One-electron levels are Kohn–Sham eigenvalues above that method's valence band, aligned by the far atoms with no charge correction. They're among the ten bands on either side of the last filled one, less those that spread over the cell. Without spin or spin–orbit coupling each holds two electrons. HSE06's solid reservoirs have r²SCAN+rVV10's cells, which are scaled to its own minimum unless they hold layers, chains or molecules. In a limit that is rich in one of the host's elements, the monolayer sets the other's, and no further compound is considered. A method in which the monolayer is unstable against its elements has no such limits. Heights count from the bent sheet, and nearest atoms are in Å from the defect's middle, with z along the normal. Moments are Hirshfeld's. A small v is a vacancy.", "notes": ["In HSE06 and r²SCAN+rVV10 neutral Tl_W is metastable, since the same atoms are lower as another defect, which is described at the end. No barrier between them was calculated, and no other neutral value is of that form.", "Tl_W(+1) has another spin within 0.05 eV in HSE06, so its spin is undecided.", "Tl_W(+1) ended with other moments in r²SCAN+rVV10 with spin–orbit coupling than it started with.", "Tl_W(0) has another spin within 0.05 eV in HSE06, so its spin is undecided.", "Tl_W(0) ended with other moments in r²SCAN+rVV10 with spin–orbit coupling than it started with.", "Tl_W(-1) has another spin within 0.05 eV in HSE06, so its spin is undecided.", "Tl_W(-1) has opposed moments in HSE06, which favours them, so it may be a broken-symmetry stand-in for the true spin state. Its largest moment is 0.4 μB there, and 0.3 in r²SCAN+rVV10.", "In HSE06 the level to the charge +2 lies well inside the valence band, and isn't listed."], "host_values": {"lattice_constants_Å": {"HSE06": [3.159], "r²SCAN+rVV10": [3.17], "rev-vdW-DF2": [3.173]}, "bonds_in_HSE06_Å": {"W–S": [2.4]}, "band_gap_eV": {"HSE06": 2.36, "screened hybrid": 2.93, "r²SCAN+rVV10": 1.97, "rev-vdW-DF2": 1.86, "r²SCAN+rVV10 with spin–orbit coupling": 1.71, "G₀W₀ from r²SCAN, on HSE06's structure": 2.7}, "valence_band_from_the_vacuum_eV": {"HSE06": -6.11, "screened hybrid": -6.43, "r²SCAN+rVV10": -5.95, "rev-vdW-DF2": -5.93, "r²SCAN+rVV10 with spin–orbit coupling": -5.72}, "static_screening_length_in_r²SCAN+rVV10_Å": 37.7, "formation_energy_eV_per_formula_unit": {"HSE06": -2.74, "r²SCAN+rVV10": -2.55, "rev-vdW-DF2": -2.49}}, "formation_energy_when_neutral_eV": {"caution": "Some of these results are doubtful; see the notes after them.", "from hcp Tl and bcc W": {"HSE06": 7.56, "r²SCAN+rVV10": 7.05, "rev-vdW-DF2": 7.15}, "on the two limits": "They are lower bounds, since a guest's own compounds with the host's elements may form first, which can raise them by several eV.", "W-rich, with Tl from hcp Tl": {"HSE06": 7.56, "r²SCAN+rVV10": 7.05, "rev-vdW-DF2": 7.15}, "S-rich, with Tl from hcp Tl": {"HSE06": 4.82, "r²SCAN+rVV10": 4.51, "rev-vdW-DF2": 4.66}, "notes_on_the_results": {"caution": ["At the charge 0 the same atoms were 0.9 eV lower as another defect, in HSE06, which isn't counted."]}}, "charge_with_the_Fermi_level_at_mid_gap": {"HSE06": "0", "screened hybrid": "0", "r²SCAN+rVV10": "0", "rev-vdW-DF2": "0"}, "charges_stable_within_the_gap": {"HSE06": [1, 0, -1], "screened hybrid": [1, 0, -1, -2]}, "charge_transition_levels": [{"transition": "(+1/0)", "caution": "Some of these results are doubtful; see the notes after them.", "from_the_vacuum_eV": {"HSE06": -5.88, "screened hybrid": -5.9, "r²SCAN+rVV10": -5.86, "rev-vdW-DF2": -5.81, "r²SCAN+rVV10 with spin–orbit coupling": -5.79}, "above_the_valence_band_eV": {"HSE06": 0.23, "screened hybrid": 0.54, "r²SCAN+rVV10": 0.09, "rev-vdW-DF2": 0.12, "r²SCAN+rVV10 with spin–orbit coupling": -0.06}, "below_the_conduction_band_eV": {"HSE06": 2.13, "screened hybrid": 2.39, "r²SCAN+rVV10": 1.88, "rev-vdW-DF2": 1.74, "r²SCAN+rVV10 with spin–orbit coupling": 1.77}, "notes_on_the_results": {"caution": ["At the charge 0 the same atoms were 0.9 eV lower as another defect, in HSE06, which isn't counted."]}}, {"transition": "(0/-1)", "caution": "Some of these results are doubtful; see the notes after them.", "from_the_vacuum_eV": {"HSE06": -4.67, "screened hybrid": -4.69, "r²SCAN+rVV10": -4.71, "rev-vdW-DF2": -4.86, "r²SCAN+rVV10 with spin–orbit coupling": -4.7}, "above_the_valence_band_eV": {"HSE06": 1.44, "screened hybrid": 1.74, "r²SCAN+rVV10": 1.24, "rev-vdW-DF2": 1.07, "r²SCAN+rVV10 with spin–orbit coupling": 1.02}, "below_the_conduction_band_eV": {"HSE06": 0.92, "screened hybrid": 1.19, "r²SCAN+rVV10": 0.73, "rev-vdW-DF2": 0.8, "r²SCAN+rVV10 with spin–orbit coupling": 0.69}, "notes_on_the_results": {"caution": ["At the charge 0 the same atoms were 0.9 eV lower as another defect, in HSE06, which isn't counted."]}}, {"transition": "(-1/-2)", "from_the_vacuum_eV": {"HSE06": -3.72, "screened hybrid": -3.74, "r²SCAN+rVV10": -3.75, "rev-vdW-DF2": -3.84, "r²SCAN+rVV10 with spin–orbit coupling": -3.74}, "above_the_valence_band_eV": {"HSE06": 2.4, "screened hybrid": 2.69, "r²SCAN+rVV10": 2.2, "rev-vdW-DF2": 2.09, "r²SCAN+rVV10 with spin–orbit coupling": 1.98}, "below_the_conduction_band_eV": {"HSE06": -0.03, "screened hybrid": 0.24, "r²SCAN+rVV10": -0.23, "rev-vdW-DF2": -0.22, "r²SCAN+rVV10 with spin–orbit coupling": -0.27}}], "agreement_of_the_methods": "HSE06, r²SCAN+rVV10 and rev-vdW-DF2 agree on the sign of the formation energy from the elements, and span 0.51 eV, or 7% of the largest. HSE06, screened hybrid, r²SCAN+rVV10 and rev-vdW-DF2 agree on its charge at mid-gap. From the vacuum, the 4 functionals' (+1/0) levels span 0.09 eV, or 4% of HSE06's gap. From the vacuum, the 4 functionals' (0/-1) levels span 0.19 eV, or 8% of HSE06's gap. From the vacuum, the 4 functionals' (-1/-2) levels span 0.12 eV, or 5% of HSE06's gap.", "states": [{"charge": 1, "method": "HSE06", "net_spin_μB": 2, "structure": "One Tl lies on a site of W, with 6 S at 2.60 (×2) and 2.62 (×4) Å and 6 W at 3.27 (×2), 3.29 (×2) and 3.31 (×2) Å.", "largest_moments_μB": ["W 0.36", "W 0.36", "W 0.29", "W 0.29", "Tl 0.08", "S 0.05"], "Bader_charges_e": ["Tl +0.94"], "one_electron_levels_in_the_gap_eV": {"HSE06": ["0.19: up, filled, 62% on W, 36% on S", "0.25: up, filled, 62% on W, 34% on S", "0.85: up, empty, 62% on W, 33% on S, 5% on Tl", "2.07: up, empty, 72% on W, 27% on S", "2.13: up, empty, 56% on S, 28% on W, 16% on Tl", "0.88: down, empty, 58% on W, 39% on S", "1.08: down, empty, 61% on W, 36% on S", "1.36: down, empty, 66% on W, 28% on S, 7% on Tl", "2.25: down, empty, 58% on S, 29% on W, 13% on Tl"], "r²SCAN+rVV10 with spin–orbit coupling": ["0.08 (×2): filled", "0.38 (×2): empty", "0.60 (×2): empty", "1.51 (×2): empty", "1.61 (×2): empty"]}, "charge_correction_eV": 0.76, "nearest_atoms": ["Tl 0.00 0.00 -0.02", "S 1.77 -1.02 1.60", "S 1.78 -1.03 -1.61", "S 0.04 2.08 -1.61", "S -1.79 -1.07 -1.61", "S -1.78 -1.07 1.60", "S 0.04 2.07 1.60", "W -1.55 2.88 0.00", "W -3.27 -0.10 0.00", "W 1.68 -2.83 0.00", "W 3.29 -0.04 0.00", "W 1.65 2.87 0.00", "W -1.67 -2.86 0.00"], "next_states_found": [{"higher_by_eV": {"HSE06": 0.0}, "net_spin_μB": 0, "structure": "One Tl lies on a site of W, with 6 S at 2.59 (×2) and 2.62 (×4) Å and 6 W at 3.27 (×2), 3.29 (×2) and 3.31 (×2) Å. Its moments are opposed (a broken-symmetry state), so this isn't a true gap between multiplets."}]}, {"charge": 0, "method": "HSE06", "net_spin_μB": 3, "structure": "One Tl lies on a site of W, with 6 S at 2.61 Å and 6 W at 3.29 Å.", "largest_moments_μB": ["W 0.35", "W 0.35", "W 0.35", "W 0.35", "W 0.35", "W 0.35", "Tl 0.13"], "Bader_charges_e": ["Tl +0.96"], "one_electron_levels_in_the_gap_eV": {"HSE06": ["0.30 (×2): up, filled, 60% on W, 38% on S", "0.43: up, filled, 65% on W, 30% on S, 5% on Tl", "2.09: up, empty, 72% on W, 28% on S", "2.29: up, empty, 51% on S, 36% on W, 12% on Tl", "1.30 (×2): down, empty, 59% on W, 38% on S", "1.56: down, empty, 67% on W, 26% on S, 6% on Tl"], "r²SCAN+rVV10 with spin–orbit coupling": ["0.11: filled", "0.21: filled", "0.29: filled", "0.67: empty", "0.73: empty", "0.84: empty", "1.60: empty", "1.67 (×2): empty"]}, "nearest_atoms": ["Tl 0.00 0.00 0.00", "S 1.78 -1.03 -1.60", "S -1.78 -1.03 1.60", "S 0.00 2.06 1.60", "S 0.00 2.06 -1.60", "S 1.78 -1.03 1.60", "S -1.78 -1.03 -1.60", "W 3.29 -0.04 0.00", "W 1.68 -2.83 0.00", "W 1.61 2.87 0.00", "W -1.69 -2.83 0.00", "W -1.61 2.87 0.00", "W -3.29 -0.04 0.00"], "next_states_found": [{"higher_by_eV": {"HSE06": 0.01}, "net_spin_μB": 1, "structure": "One Tl lies on a site of W, with 6 S at 2.61 Å and 6 W at 3.29 Å. Its moments are opposed (a broken-symmetry state), so this isn't a true gap between multiplets."}]}, {"charge": -1, "method": "HSE06", "net_spin_μB": 0, "structure": "One Tl lies on a site of W, with 6 S at 2.60 (×4) and 2.63 (×2) Å and 6 W at 3.27 (×3), 3.28 and 3.31 (×2) Å.", "largest_moments_μB": ["W 0.37", "W -0.37", "W -0.26", "W 0.25", "W 0.10", "W -0.09"], "Bader_charges_e": ["Tl +0.99"], "one_electron_levels_in_the_gap_eV": {"HSE06": ["0.55: up, filled, 58% on W, 38% on S", "0.79: up, filled, 60% on W, 36% on S", "1.53: up, empty, 63% on W, 32% on S, 5% on Tl", "0.55: down, filled, 58% on W, 38% on S", "0.80: down, filled, 60% on W, 36% on S", "1.53: down, empty, 64% on W, 32% on S, 5% on Tl"], "r²SCAN+rVV10 with spin–orbit coupling": ["0.35 (×2): filled", "0.59 (×2): filled", "0.92 (×2): empty"]}, "charge_correction_eV": 0.8, "nearest_atoms": ["Tl 0.00 0.00 0.00", "S 1.76 -1.03 1.61", "S 1.76 -1.03 -1.60", "S -0.01 2.04 1.60", "S -0.01 2.04 -1.60", "S -1.81 -1.04 1.60", "S -1.81 -1.04 -1.60", "W 3.26 0.00 0.00", "W 1.63 2.83 0.00", "W 1.67 -2.81 0.00", "W -1.60 2.86 0.00", "W -3.31 -0.06 0.00", "W -1.71 -2.83 0.00"], "next_states_found": [{"higher_by_eV": {"HSE06": 0.0}, "net_spin_μB": 2, "structure": "One Tl lies on a site of W, with 6 S at 2.59 (×4) and 2.63 (×2) Å and 6 W at 3.27 (×4) and 3.31 (×2) Å."}]}, {"charge": -2, "method": "HSE06", "net_spin_μB": 1, "structure": "One Tl lies on a site of W, with 6 S at 2.57 (×2) and 2.61 (×4) Å and 6 W at 3.27 (×3), 3.29 and 3.31 (×2) Å.", "largest_moments_μB": ["W 0.32", "W 0.32", "W 0.05", "W 0.05"], "Bader_charges_e": ["Tl +1.01"], "one_electron_levels_in_the_gap_eV": {"HSE06": ["0.69: up, filled, 57% on W, 40% on S", "0.85: up, filled, 59% on W, 38% on S", "1.06: up, filled, 65% on W, 30% on S, 5% on Tl", "0.00: down, filled, 88% on S, 7% on W, 5% on Tl", "0.93: down, filled, 58% on W, 39% on S", "1.03: down, filled, 61% on W, 35% on S", "1.67: down, empty, 63% on W, 33% on S"], "r²SCAN+rVV10 with spin–orbit coupling": ["0.47: filled", "0.69 (×2): filled", "0.83 (×2): filled", "1.04: empty"]}, "charge_correction_eV": 3.17, "nearest_atoms": ["Tl 0.00 0.00 0.00", "S 1.74 -1.01 1.60", "S 1.74 -1.01 -1.60", "S -1.78 -1.05 1.60", "S -1.78 -1.05 -1.60", "S 0.02 2.07 1.60", "S 0.02 2.07 -1.60", "W 1.64 -2.84 0.00", "W 3.27 0.00 0.00", "W -1.58 2.88 0.00", "W -3.28 -0.08 0.00", "W 1.65 2.87 0.00", "W -1.66 -2.86 0.00"]}], "the_same_neutral_atoms_as_another_defect": {"lower_by_eV": {"HSE06": 0.88, "r²SCAN+rVV10": 0.91}, "method": "HSE06", "net_spin_μB": 1, "structure": "One Tl lies 2.19 Å beyond the sheet's outer plane of atoms, in line with a site of W along the normal, with 3 S at 2.92 (×2) and 2.98 Å. A site of W is empty, and around it S–S is 3.08 (×2), 3.11, 3.15, 3.31 (×2), 3.42 (×2) and 3.46 Å, against 3.12 and 3.16 Å in the perfect sheet."}, "run_times": ["r²SCAN+rVV10 single point in our DFT code (48 atoms): 13 s on 4 vCPUs (AMD EPYC).", "r²SCAN+rVV10 rough relaxations of the search, up to eight in turn, in our DFT code, 18 runs (48 atoms): 32 to 1,243 s each on 4 vCPUs (AMD EPYC 9755).", "relaxations with a learned potential, and not DFT (48 atoms): 3 s on one shared H100.", "r²SCAN+rVV10 single point in our DFT code, 7 runs (108 atoms): 21 to 131 s each on 16 vCPUs (AMD EPYC, AMD EPYC 9755, Intel Xeon 6975P-C).", "r²SCAN+rVV10 relaxation in our DFT code, 10 runs (108 atoms): 56 to 195 s each on 16 vCPUs (AMD EPYC 9755, Intel Xeon 6975P-C).", "HSE06 single point in our DFT code (108 atoms): 15 s on one H200.", "HSE06 relaxation in our DFT code, 12 runs (108 atoms): 11 to 20 s each on one H100.", "r²SCAN+rVV10 search for a lower electronic state in our DFT code, 8 runs (108 atoms): 281 to 2,238 s each on 16 vCPUs (AMD EPYC 9755, Intel Xeon 6975P-C).", "HSE06 search for a lower electronic state in our DFT code, 6 runs (108 atoms): 28 to 43 s each on one H100.", "screened hybrid single point in our DFT code (108 atoms): 20 s on one H200.", "screened hybrid single point with a search for a lower electronic state in our DFT code, 5 runs (108 atoms): 76 to 82 s each on one H100.", "rev-vdW-DF2 single point in our DFT code (108 atoms): 19 s on 16 vCPUs (AMD EPYC).", "rev-vdW-DF2 relaxation with a search for a lower electronic state in our DFT code, 5 runs (108 atoms): 211 to 351 s each on 16 vCPUs (AMD EPYC 9755, Intel Xeon 6975P-C).", "r²SCAN+rVV10 spin–orbit single point in our DFT code (108 atoms): 9 s on one H200.", "r²SCAN+rVV10 spin–orbit single point with a search for a lower electronic state in our DFT code, 5 runs (108 atoms): 32 to 81 s each on one H100."]}